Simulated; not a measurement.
{"formula": "Zr2ON2", "space_group": "Cm", "property": "spin–orbit splittings at the band edges", "method": {"name": "r²SCAN with spin–orbit coupling", "program": "dft", "known_error": "In our tests on 11 semiconductors with no atom heavier than tellurium, r²SCAN's split-off energies were typically 5% under the measured ones (in Carrier and Wei, arXiv:cond-mat/0403409), while its gaps are usually too narrow, and its spin splittings have had only one test against measurement (Sakano et al., arXiv:1205.3005)."}, "notes": ["The bands, and so the gap, were made self-consistent with spin–orbit coupling, with no atom moved.", "Coordinates of k are in the reciprocal axes of the conventional cell.", "The remaining notes are on the crystal's structure and ground state.", "The gap in r²SCAN is typically 20 to 30% too narrow, by our tests."], "values": {"r²SCAN_gap_without_the_coupling_eV": 1.98, "r²SCAN_gap_with_the_coupling_eV": 1.98, "valence_top_at": "zone-boundary point k = (0, 0, 0.5)", "conduction_bottom_at": "zone-boundary point k = (1, 0, 0)", "valence_spin_splitting_meV": 0, "valence_spin_splitting_coefficient_α_eV_Å": "under 0.05", "conduction_spin_splitting_meV": 0, "conduction_spin_splitting_coefficient_α_eV_Å": "under 0.05"}, "structure": {"cell": {"a": 13.577, "b": 3.317, "c": 12.714, "beta": 122.11}, "sites": [["Zr", "2a", 0, 0, 0], ["Zr", "2a", 0.0042, 0, 0.5149], ["Zr", "2a", 0.2379, 0, 0.2561], ["Zr", "2a", 0.2584, 0, 0.7978], ["Zr", "2a", 0.4944, 0, 0.7428], ["Zr", "2a", 0.5105, 0, 0.2874], ["Zr", "2a", 0.7401, 0, 0.5386], ["Zr", "2a", 0.7506, 0, 0.0359], ["O", "2a", 0.0219, 0, 0.1835], ["O", "2a", 0.1311, 0, 0.8794], ["O", "2a", 0.2993, 0, 0.6575], ["O", "2a", 0.7224, 0, 0.3628], ["N", "2a", 0.107, 0, 0.4318], ["N", "2a", 0.3291, 0, 0.1483], ["N", "2a", 0.4193, 0, 0.3919], ["N", "2a", 0.4541, 0, 0.8825], ["N", "2a", 0.6262, 0, 0.6589], ["N", "2a", 0.6481, 0, 0.1181], ["N", "2a", 0.8193, 0, 0.9205], ["N", "2a", 0.9265, 0, 0.6248]], "relaxed_in": "r²SCAN", "starting_structure": "a calculated one from the Alexandria database"}, "ground_state": {"method": "r²SCAN", "program": "dft", "energy_above_hull_meV_per_atom": 71, "magnetic_order": "none"}, "notes_on_the_results": {"notes": ["Without the coupling, neither edge is a threefold level that lies clear of the other bands, so no split-off energy is given.", "Spins at the valence edge: the band's two branches lie within 1 meV of each other. Near the zone-boundary point k = (0, 0, 0.5) they have no splitting that is linear in k, or one with a coefficient under 0.05 eV Å. The fit gives about 0.018, which is too small to be resolved here.", "Spins at the conduction edge: the band's two branches lie within 1 meV of each other. Near the zone-boundary point k = (1, 0, 0) they have no splitting that is linear in k, or one with a coefficient under 0.05 eV Å. The fit gives about 0.012, which is too small to be resolved here.", "The remaining notes are on the crystal's structure and ground state.", "The crystal lies 71 meV per atom above another structure of this formula, one from the Materials Project in space group P1."]}, "run_times": {"this_property": ["r²SCAN+SOC single point with band energies (20 atoms, 48 k-points, with a search for the band edges over many further k-points): 2.3 min on 16 vCPUs (Intel Xeon)."]}}